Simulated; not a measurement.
{"formula": "Ni2P", "space_group": "P-62m", "property": "dilute substitutional solute", "of": {"solute": "Si"}, "method": {"name": "r²SCAN supercell, relaxed in a fixed cell and corrected for its strain", "program": "dft", "known_error": "In pure non-magnetic metals, plain r²SCAN missed 22 measured heats of solution by 0.13 eV on average and up to 0.5, 32 changes of volume by 0.6 Å³ and up to 3.8, with transition metals' the worst, and 18 bindings with a vacancy by 0.07 eV and up to 0.2, and all three heats at saturation were 0.3 to 0.7 eV too high; no compound was checked."}, "notes": ["One atom of Si took the place of one of P or Ni in a supercell of 81 atoms that repeats every 10.1 Å, and the atoms were relaxed in the fixed cell. Each of four unlike sites was calculated.", "An element's sites are numbered in the order in which the structure lists them.", "The remaining notes are on the crystal's structure and ground state.", "A real form can lie above another if it is made at high pressure or temperature. DFT can also misrank two forms, as r²SCAN puts rutile above anatase, and hcp Co above bcc."], "values": {"replaces": "P", "site": ["P", "1a", 0, 0, 0], "heat_of_solution_from_its_element_eV": -0.81, "chemical_potential_of_the_replaced_atom_for_that_heat_from_its_element_eV": -0.6, "heat_of_solution_at_saturation_eV": -0.02, "change_of_volume_Å3_per_solute_atom": 0.7}, "structure": {"cell": {"a": 5.809, "c": 3.353}, "sites": [["Ni", "3f", 0.4009, 0, 0], ["Ni", "3g", 0.7412, 0, 0.5], ["P", "1a", 0, 0, 0], ["P", "2d", "1/3", "2/3", 0.5]], "relaxed_in": "r²SCAN", "starting_structure": "a measured one from the Crystallography Open Database"}, "ground_state": {"method": "r²SCAN", "program": "dft", "energy_above_hull_meV_per_atom": 33, "magnetic_order": "none"}, "notes_on_the_results": {"notes": ["Its heat of solution on P1 is −0.81 eV, counted from Si (space group Fd-3m), so dissolving it gives off heat. That is for the growth of the host that favours the solute most, with a chemical potential, counted from the element at 0 K, of −0.60 eV for P, in equilibrium with solid Ni₁₁P₈ (structure by analogy) and solid Ni₁₂P₅ from the Materials Project. The heat would be −0.68 eV on P2, 1.81 eV on Ni1 and 2.41 eV on Ni2, in the growth that favours each. At saturation the heat on P1 is −0.02 eV, with chemical potentials, counted from the elements at 0 K, of −0.78 eV for Si and −0.60 eV for P, in equilibrium with solid Ni₁₁P₈ (structure by analogy), solid Ni₁₂P₅ from the Materials Project and solid Ni₆Si₂P (structure by analogy). That heat depends on how stable solid Ni₁₁P₈ and solid Ni₆Si₂P really are, for which only a predicted structure was used. With little or no cost even then, it may dissolve far beyond the dilute limit, or form a compound that isn't listed.", "With the Si on P1, relaxing moves the nearest atoms: 9 Ni by 0.03 Å outwards on average. The Si stays on the site, and as nearest neighbours has 9 Ni at 2.29 to 2.34 Å. By the cell's stress and the host's bulk modulus, each atom of Si would swell the crystal by 0.7 Å³, or 6% of a mean atom's volume. This state has no moments, and no run started with one on the solute.", "On P2 the Si would change the volume by +0.5 Å³, and has 9 Ni at 2.24 to 2.43 Å. On Ni1 it would change the volume by +6.2 Å³, and has 5 P at 2.45 Å and 6 Ni at 2.57 to 2.77 Å. On Ni2 it would change the volume by +7.0 Å³, and has 4 P at 2.22 to 2.30 Å and 4 Ni at 2.60 to 2.75 Å.", "No site between the atoms was calculated. Each cell was relaxed again after the Si had been pushed 0.3 Å off its place, so that no symmetry could hold it. That gained no more than 0.02 eV. A lower form may still have been missed. Zero-point motion and the entropy of vibrations are left out.", "The remaining notes are on the crystal's structure and ground state.", "The crystal lies 33 meV per atom above another structure of this formula, one from Alexandria in space group Fm-3m."]}, "run_times": {"this_property": ["Choice of a supercell: 2 s on 16 vCPUs (AMD EPYC).", "r²SCAN single point, 3 runs (9 atoms, 1,944 k-points): 27 to 33 s each on 4 vCPUs (AMD EPYC), summing to 88 s.", "r²SCAN single point, 8 runs (81 atoms): from 66 s (3×3×3 k-mesh, spin-polarised) to 3.6 min (6×6×6 k-mesh) on 16 vCPUs, summing to 17 min.", "r²SCAN relaxation in a fixed cell, 12 runs (81 atoms, 3×3×3 k-mesh): from 33 s (4 steps) to 2.5 min (5 steps) on 16 vCPUs, summing to 17 min.", "Together these used 9.2 vCPU-hours.", "Its runs, timed or not, include those on the perfect crystal, but not any shared ones behind its elements' energies and its competing phases."]}}